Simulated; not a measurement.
{"material": "NiSi₂ on BP(110)", "family": "semiconductors under one contact", "design": {"semiconductor": "BP", "face": "(110)", "contact": "NiSi2"}, "name": "NiSi₂ on BP(110)", "semiconductor": "BP", "semiconductor_face": "(110)", "contact": "NiSi2", "contact_structure": "fluorite type", "contact_space_group": "Fm-3m", "spin": "none, so any magnetic order is left out", "terminating_element": null, "segregated_element": null, "method": "Periodic cells of alternating semiconductor and contact, each with two interfaces and its own orientation of the contact, which takes the strain. The learned potential PET-MAD chose each cell's endings and arrangement. Our DFT code then relaxed all but the semiconductor's middle in r²SCAN (PAW, 480 eV). A barrier joins r²SCAN's Fermi level to the bulk's HSE06 band edges through the electrostatic potential in that middle, with spin–orbit coupling in the valence edge. It and the interface energy are means of the cell's two interfaces. The interface energy is against the bulk semiconductor and the strained contact, whose strain energy is the learned potential's, at the chemical potentials given, which are in the middle of any range that is left free, and against the pure element for any added atoms. That with no reservoir has each cell at the potentials that favour it least, of those that the two crystals allow. A relaxation has settled once its forces are under 0.12 eV/Å and the next step promises under 0.03 eV, or once they are under 0.35 eV/Å and two steps have gained under 0.03 eV.", "check_against_measurements": {"summary": "The calculated electron barriers were compared with 84 published values, for cleanly laid metals and a few silicides on 16 semiconductors, and their difference between two semiconductors under one contact was 0.42 eV off (root mean square), or 0.38 eV without two partly finished cases. Diamond, SiC, GaN and ZnO were then set aside, as their barriers had been 0.6 to 1.2 eV off in separate checks of changing the contact, and on the other eleven it was 0.30 eV off, against 0.58 eV for predicting none, with barriers that were 0.16 eV too low on average, and nearly 0.4 eV on ZnS, ZnTe and CdTe. The difference between two contacts on one III–V crystal was worse than predicting none, and so was that between two nitrides or other such compounds on Si or Ge. On Ge, counting a later comparison, six of the seven contacts that were calculated under 0.35 eV measure 0.49 to 0.60. The ordered alloys, InAs, GaSb, AlSb, AlP, BP, BAs, BeTe, CdSe, the polar faces of CdS, compound contacts on any of these but Si and Ge, hole barriers, interface energies and the effect of changing the face are unchecked.", "properties": {"electron barrier": {"bar": "missed, with an error in a change of 0.42 eV, against a bar of 0.40 and 1.50 for predicting no change, once two partly finished cases are counted", "least_change_taken_as_resolved": "0.45 eV"}}, "failed": {"a barrier's change between two contacts on one III–V crystal": "an error in a change of 0.22 eV, against a bar of 0.40 and 0.17 for predicting no change", "a barrier's change between two nitrides or other such compounds on Si or Ge": "an error in a change of 0.36 eV, against a bar of 0.40 and 0.26 for predicting no change"}}, "notes": ["every interface is clean and at 0 K; the search lets the outer 3 to 4 Å of each crystal mix, which for a reactive metal can take up most or all of the contact, as that may be only 11 Å thick", "the search is short and can miss the lowest arrangement, and the barriers have no image lowering or band bending", "the k-mesh is shifted to leave out the zone's centre, so states at a band's very edge aren't sampled; a negative barrier means that the Fermi level lies in the band, and its size is rough", "VASP supplied the band edges' small steps from the k-mesh to the true extrema, and the spin–orbit shift"], "caution": "Some of these results are doubtful; see the notes after them.", "electron_barrier_eV": 1.07, "hole_barrier_eV": 0.87, "hse06_band_gap_eV": 1.95, "interface_energy_J_per_m2": 1.43, "interface_energy_with_no_reservoir_J_per_m2": 1.64, "values_are": "means over the cells", "cells_without_a_result": 0, "barrier_standard_error_eV": 0.09, "barrier_standard_error_is": "from these cells' scatter", "chemical_potentials_against_the_elements_eV": {"B": -0.48, "P": -0.48, "Ni": -0.53, "Si": -0.26}, "cells": [{"contact_face": "(110)", "contact_strains_percent": [3.1, 3.1], "area_angstrom2": 43.6, "formula": "B40Ni14P42Si28", "electron_barrier_eV": 0.9, "hole_barrier_eV": 1.05, "interface_energy_J_per_m2": 1.31, "k_mesh": [6, 4, 1], "largest_force_eV_per_angstrom": 0.058, "relaxation_settled": true, "thickest_mixed_layer_angstrom": 0.0, "contact_atoms": 42, "contact_atoms_over_3.6_angstrom_from_the_semiconductors": 28, "structure_from_the_learned_potential": {"lattice_angstrom": [[3.205, 4.532, 0.0], [-6.409, 4.532, 0.0], [1.585, -2.28, 35.451]], "species": ["Ni", "Si", "Si", "Ni", "Si", "Si", "Si", "Si", "Ni", "Ni", "Si", "Si", "P", "P", "B", "B", "P", "P", "B", "P", "B", "P", "B", "B", "B", "P", "P", "P", "B", "B", "P", "B", "P", "B", "P", "B", "P", "B", "P", "B", "P", "B", "P", "B", "P", "B", "P", "B", "P", "B", "P", "B", "P", "B", "P", "B", "P", "B", "P", "B", "P", "B", "P", "B", "P", "B", "P", "B", "P", "B", "P", "B", "P", "B", "P", "B", "P", "B", "P", "P", "P", "B", "B", "B", "P", "B", "P", "B", "P", "P", "B", "B", "P", "P", "Si", "Si", "Ni", "Ni", "Si", "Si", "Si", "Si", "Ni", "Si", "Si", "Ni", "Si", "Si", "Si", "Si", "Ni", "Ni", "Si", "Si", "Si", "Si", "Ni", "Ni", "Si", "Si", "Si", "Si", "Ni", "Ni"], "cartesian_positions_angstrom": [[1.413, 5.779, -14.182], [-2.612, 3.414, -14.028], [0.556, 1.2, -14.024], [-1.833, 7.993, -13.962], [2.141, 3.562, -13.981], [-0.951, 5.728, -13.935], [-4.03, 4.704, -12.375], [-0.957, 2.331, -12.315], [1.405, 2.336, -12.219], [-1.752, 4.471, -12.172], [-2.858, 7.661, -11.808], [0.179, 4.114, -11.03], [-1.857, 5.994, -10.579], [-1.488, 1.116, -10.49], [-3.227, 4.631, -10.417], [-6.357, 4.518, -10.326], [-4.856, 5.715, -10.32], [-3.18, 3.423, -8.882], [-1.62, 2.234, -8.854], [-0.011, 3.356, -8.845], [-1.574, 6.835, -8.81], [-3.201, 7.946, -8.75], [1.616, 2.288, -8.73], [-0.007, 4.535, -7.246], [-3.187, 4.533, -7.236], [-1.59, 5.67, -7.235], [1.594, 5.659, -7.228], [-4.796, 5.659, -7.177], [0.002, 0.013, -7.173], [-1.596, 6.8, -5.618], [-3.198, 3.401, -5.621], [1.609, 2.269, -5.594], [-3.202, 7.931, -5.594], [-1.606, 2.263, -5.62], [-0.001, 3.395, -5.626], [-3.205, 4.532, -4.006], [-1.602, 5.665, -4.006], [0.0, 0.0, -4.006], [-4.807, 5.665, -4.006], [0.0, 4.532, -4.006], [-1.602, 1.133, -4.006], [-1.602, 6.798, -2.403], [-3.205, 3.399, -2.403], [1.602, 2.266, -2.403], [-3.205, 7.931, -2.403], [-1.602, 2.266, -2.403], [0.0, 3.399, -2.403], [-3.205, 4.532, -0.801], [-1.602, 5.665, -0.801], [0.0, 0.0, -0.801], [-4.807, 5.665, -0.801], [0.0, 4.532, -0.801], [-1.602, 1.133, -0.801], [-1.602, 6.798, 0.801], [-3.205, 3.399, 0.801], [1.602, 2.266, 0.801], [-3.205, 7.931, 0.801], [-1.602, 2.266, 0.801], [0.0, 3.399, 0.801], [-3.205, 4.532, 2.403], [-1.602, 5.665, 2.403], [0.0, 0.0, 2.403], [-4.807, 5.665, 2.403], [0.0, 4.532, 2.403], [-1.602, 1.133, 2.403], [-1.602, 6.798, 4.006], [-3.205, 3.399, 4.006], [1.602, 2.266, 4.006], [-3.205, 7.931, 4.006], [-1.602, 2.266, 4.006], [0.0, 3.399, 4.006], [-3.204, 4.534, 5.594], [-1.605, 5.663, 5.594], [-0.009, -0.006, 5.62], [-4.814, 5.66, 5.626], [0.002, 4.533, 5.618], [-1.6, 1.134, 5.622], [-1.61, 6.807, 7.173], [-3.204, 3.39, 7.177], [-3.223, 7.921, 7.229], [0.003, 3.401, 7.234], [-1.594, 2.264, 7.236], [1.585, 2.264, 7.246], [-3.204, 4.549, 8.73], [-1.612, 5.675, 8.752], [0.014, 4.564, 8.81], [-4.83, 5.616, 8.846], [3.174, 4.495, 8.854], [-1.592, 1.152, 8.88], [-3.272, 3.443, 10.32], [-1.568, 6.777, 10.327], [-1.641, 2.361, 10.416], [-3.107, 7.908, 10.492], [-0.268, 3.719, 10.58], [-4.647, 6.374, 11.03], [-1.274, 5.386, 11.809], [-0.17, 2.196, 12.171], [-3.42, 4.595, 12.222], [-5.779, 4.587, 12.318], [-2.449, 2.422, 12.373], [0.638, 3.447, 13.938], [-2.681, 5.814, 13.986], [-0.245, 5.716, 13.967], [-4.262, 3.458, 14.025], [-1.024, 1.141, 14.028], [-3.406, 8.036, 14.183], [-4.298, 6.819, 15.876], [-1.046, 4.564, 15.799], [-2.626, 2.347, 15.857], [-5.779, 4.667, 15.931], [-3.416, 4.593, 15.898], [-0.254, 2.337, 15.894], [-1.07, 1.157, 17.725], [-4.259, 3.415, 17.727], [-2.593, 5.768, 17.728], [0.59, 3.511, 17.726], [-3.444, 7.987, 17.729], [-0.242, 5.717, 17.729], [-1.048, 4.561, 19.653], [-4.302, 6.815, 19.574], [-5.781, 4.666, 19.524], [-2.627, 2.345, 19.598], [-0.256, 2.335, 19.558], [-3.418, 4.591, 19.558]]}, "structure_relaxed_in_r2scan": {"lattice_angstrom": [[3.205, 4.532, 0.0], [-6.409, 4.532, 0.0], [1.591, -2.274, 35.518]], "species": ["Ni", "Si", "Si", "Ni", "Si", "Si", "Si", "Si", "Ni", "Ni", "Si", "Si", "P", "P", "B", "B", "P", "P", "B", "P", "B", "P", "B", "B", "B", "P", "P", "P", "B", "B", "P", "B", "P", "B", "P", "B", "P", "B", "P", "B", "P", "B", "P", "B", "P", "B", "P", "B", "P", "B", "P", "B", "P", "B", "P", "B", "P", "B", "P", "B", "P", "B", "P", "B", "P", "B", "P", "B", "P", "B", "P", "B", "P", "B", "P", "B", "P", "B", "P", "P", "P", "B", "B", "B", "P", "B", "P", "B", "P", "P", "B", "B", "P", "P", "Si", "Si", "Ni", "Ni", "Si", "Si", "Si", "Si", "Ni", "Si", "Si", "Ni", "Si", "Si", "Si", "Si", "Ni", "Ni", "Si", "Si", "Si", "Si", "Ni", "Ni", "Si", "Si", "Si", "Si", "Ni", "Ni"], "cartesian_positions_angstrom": [[1.395, 5.795, -14.196], [-2.613, 3.444, -14.029], [0.547, 1.22, -14.03], [-1.844, 8.009, -13.976], [2.146, 3.556, -13.991], [-1.006, 5.717, -13.936], [-4.039, 4.7, -12.386], [-1.006, 2.32, -12.314], [1.4, 2.334, -12.196], [-1.767, 4.467, -12.135], [-2.875, 7.69, -11.796], [0.198, 4.066, -11.057], [-1.875, 6.006, -10.577], [-1.489, 1.108, -10.476], [-3.242, 4.64, -10.402], [-6.348, 4.535, -10.314], [-4.846, 5.721, -10.29], [-3.185, 3.423, -8.871], [-1.627, 2.232, -8.837], [-0.015, 3.349, -8.836], [-1.583, 6.832, -8.813], [-3.2, 7.956, -8.738], [1.616, 2.293, -8.718], [-0.011, 4.533, -7.24], [-3.189, 4.533, -7.231], [-1.593, 5.672, -7.235], [1.591, 5.658, -7.221], [-4.793, 5.664, -7.172], [0.003, 0.017, -7.166], [-1.598, 6.8, -5.616], [-3.198, 3.404, -5.619], [1.607, 2.267, -5.59], [-3.204, 7.934, -5.592], [-1.609, 2.262, -5.614], [-0.002, 3.396, -5.623], [-3.205, 4.532, -4.006], [-1.602, 5.665, -4.006], [0.0, 0.0, -4.006], [-4.807, 5.665, -4.006], [0.0, 4.532, -4.006], [-1.602, 1.133, -4.006], [-1.602, 6.798, -2.403], [-3.205, 3.399, -2.403], [1.602, 2.266, -2.403], [-3.205, 7.931, -2.403], [-1.602, 2.266, -2.403], [0.0, 3.399, -2.403], [-3.205, 4.532, -0.801], [-1.602, 5.665, -0.801], [0.0, 0.0, -0.801], [-4.807, 5.665, -0.801], [0.0, 4.532, -0.801], [-1.602, 1.133, -0.801], [-1.602, 6.798, 0.801], [-3.205, 3.399, 0.801], [1.602, 2.266, 0.801], [-3.205, 7.931, 0.801], [-1.602, 2.266, 0.801], [0.0, 3.399, 0.801], [-3.205, 4.532, 2.403], [-1.602, 5.665, 2.403], [0.0, 0.0, 2.403], [-4.807, 5.665, 2.403], [0.0, 4.532, 2.403], [-1.602, 1.133, 2.403], [-1.602, 6.798, 4.006], [-3.205, 3.399, 4.006], [1.602, 2.266, 4.006], [-3.205, 7.931, 4.006], [-1.602, 2.266, 4.006], [0.0, 3.399, 4.006], [-3.203, 4.53, 5.59], [-1.604, 5.665, 5.59], [-0.01, -0.008, 5.616], [-4.812, 5.658, 5.621], [0.0, 4.53, 5.616], [-1.599, 1.133, 5.615], [-1.604, 6.809, 7.165], [-3.196, 3.392, 7.17], [-3.221, 7.918, 7.22], [0.005, 3.4, 7.233], [-1.591, 2.261, 7.227], [1.586, 2.261, 7.238], [-3.196, 4.553, 8.713], [-1.603, 5.684, 8.736], [0.015, 4.561, 8.81], [-4.827, 5.61, 8.834], [3.175, 4.494, 8.832], [-1.588, 1.153, 8.867], [-3.249, 3.45, 10.285], [-1.547, 6.797, 10.309], [-1.645, 2.369, 10.397], [-3.098, 7.902, 10.47], [-0.279, 3.737, 10.573], [-4.614, 6.328, 11.054], [-1.282, 5.418, 11.789], [-0.172, 2.196, 12.127], [-3.415, 4.595, 12.19], [-5.819, 4.581, 12.306], [-2.443, 2.43, 12.378], [0.588, 3.444, 13.925], [-2.669, 5.816, 13.982], [-0.25, 5.736, 13.964], [-4.27, 3.476, 14.019], [-1.02, 1.168, 14.017], [-3.421, 8.054, 14.185], [-4.291, 6.833, 15.868], [-1.036, 4.584, 15.801], [-2.637, 2.339, 15.862], [-5.792, 4.658, 15.934], [-3.417, 4.597, 15.9], [-0.254, 2.338, 15.924], [-1.059, 1.166, 17.75], [-4.245, 3.446, 17.75], [-2.619, 5.747, 17.75], [0.59, 3.497, 17.751], [-3.429, 7.975, 17.75], [-0.25, 5.724, 17.749], [-1.036, 4.585, 19.701], [-4.291, 6.834, 19.634], [-5.794, 4.656, 19.568], [-2.639, 2.337, 19.64], [-0.256, 2.338, 19.578], [-3.418, 4.597, 19.602]]}}, {"contact_face": "(110)", "contact_strains_percent": [-2.8, -2.8], "area_angstrom2": 58.1, "formula": "B58Ni21P60Si40", "electron_barrier_eV": 1.15, "hole_barrier_eV": 0.79, "interface_energy_J_per_m2": 1.46, "k_mesh": [4, 4, 1], "largest_force_eV_per_angstrom": 0.105, "relaxation_settled": true, "thickest_mixed_layer_angstrom": 0.0, "contact_atoms": 61, "contact_atoms_over_3.6_angstrom_from_the_semiconductors": 43, "structure_from_the_learned_potential": {"lattice_angstrom": [[6.409, 0.0, 0.0], [0.0, 9.064, 0.0], [-1.09, 1.511, 37.564]], "species": ["Ni", "Ni", "Ni", "Si", "Si", "Si", "Si", "Si", "Si", "Si", "Si", "Si", "Si", "Ni", "Ni", "Ni", "Si", "P", "B", "P", "P", "B", "B", "P", "P", "B", "P", "P", "B", "B", "B", "P", "B", "P", "B", "B", "P", "P", "B", "P", "B", "P", "B", "P", "B", "P", "B", "P", "B", "P", "B", "P", "B", "P", "B", "P", "B", "P", "B", "P", "B", "P", "B", "P", "B", "P", "B", "P", "B", "P", "B", "P", "B", "P", "B", "P", "B", "P", "B", "P", "B", "P", "B", "P", "B", "P", "B", "P", "B", "P", "B", "P", "B", "P", "B", "P", "B", "P", "B", "P", "B", "P", "B", "P", "B", "P", "B", "P", "B", "P", "B", "P", "P", "P", "B", "P", "B", "P", "B", "B", "B", "P", "B", "B", "P", "P", "B", "P", "P", "B", "B", "P", "P", "B", "P", "Si", "Ni", "Ni", "Ni", "Si", "Si", "Si", "Si", "Si", "Si", "Si", "Si", "Si", "Si", "Ni", "Ni", "Ni", "Si", "Si", "Si", "Si", "Si", "Si", "Ni", "Ni", "Ni", "Si", "Si", "Si", "Si", "Si", "Si", "Ni", "Ni", "Ni", "Si", "Si", "Si", "Si", "Si", "Si", "Ni", "Ni", "Ni"], "cartesian_positions_angstrom": [[3.355, 5.975, -14.246], [5.562, 3.016, -14.166], [1.153, 8.995, -14.143], [3.358, 3.687, -14.154], [1.205, 6.75, -14.127], [1.322, 2.174, -14.047], [5.514, 5.326, -14.035], [5.378, 0.658, -13.972], [3.337, 8.297, -13.884], [4.495, 2.198, -12.324], [2.516, 5.31, -12.306], [6.353, 8.199, -12.262], [0.195, 3.63, -12.204], [4.283, 7.036, -12.209], [0.28, 5.965, -12.209], [2.394, 2.979, -12.168], [3.368, 8.73, -10.82], [1.739, 1.293, -10.617], [0.182, 0.117, -10.515], [4.685, 5.7, -10.451], [4.988, 1.146, -10.42], [3.082, 4.514, -10.408], [6.291, 4.569, -10.388], [1.469, 5.671, -10.248], [0.022, 7.997, -8.872], [1.64, 2.246, -8.858], [6.404, 3.375, -8.839], [3.197, 3.388, -8.838], [4.802, 2.268, -8.822], [4.822, 6.796, -8.81], [1.583, 6.846, -8.748], [3.217, 7.884, -8.75], [3.219, 4.541, -7.233], [1.598, 1.138, -7.235], [6.403, 0.014, -7.229], [0.012, 4.507, -7.215], [4.838, 5.658, -7.218], [4.802, 1.142, -7.214], [3.202, 0.017, -7.207], [1.597, 5.657, -7.192], [4.813, 6.796, -5.613], [3.208, 3.405, -5.619], [4.807, 2.27, -5.608], [3.206, 7.931, -5.609], [1.602, 6.799, -5.601], [0.005, 3.391, -5.607], [1.607, 2.266, -5.618], [0.001, 7.936, -5.62], [0.0, 0.0, -4.006], [4.807, 5.665, -4.006], [0.0, 4.532, -4.006], [4.807, 1.133, -4.006], [3.205, 0.0, -4.006], [1.602, 5.665, -4.006], [3.205, 4.532, -4.006], [1.602, 1.133, -4.006], [1.602, 2.266, -2.403], [0.0, 7.931, -2.403], [1.602, 6.798, -2.403], [0.0, 3.399, -2.403], [4.807, 2.266, -2.403], [3.205, 7.931, -2.403], [4.807, 6.798, -2.403], [3.205, 3.399, -2.403], [3.205, 4.532, -0.801], [1.602, 1.133, -0.801], [3.205, 9.064, -0.801], [1.602, 5.665, -0.801], [6.409, 4.532, -0.801], [4.807, 1.133, -0.801], [6.409, 9.064, -0.801], [4.807, 5.665, -0.801], [4.807, 6.798, 0.801], [3.205, 3.399, 0.801], [4.807, 2.266, 0.801], [3.205, 7.931, 0.801], [1.602, 6.798, 0.801], [0.0, 3.399, 0.801], [1.602, 2.266, 0.801], [0.0, 7.931, 0.801], [0.0, 0.0, 2.403], [4.807, 5.665, 2.403], [0.0, 4.532, 2.403], [4.807, 1.133, 2.403], [3.205, 0.0, 2.403], [1.602, 5.665, 2.403], [3.205, 4.532, 2.403], [1.602, 1.133, 2.403], [1.602, 2.266, 4.006], [0.0, 7.931, 4.006], [1.602, 6.798, 4.006], [0.0, 3.399, 4.006], [4.807, 2.266, 4.006], [3.205, 7.931, 4.006], [4.807, 6.798, 4.006], [3.205, 3.399, 4.006], [3.202, 4.53, 5.617], [1.6, 1.131, 5.612], [3.203, -0.003, 5.612], [1.599, 5.664, 5.611], [-0.002, 4.53, 5.61], [4.804, 1.132, 5.606], [-0.003, -0.001, 5.615], [4.806, 5.663, 5.616], [4.8, 2.263, 7.205], [3.2, 7.919, 7.212], [1.594, 6.797, 7.212], [6.406, 3.393, 7.213], [1.604, 2.26, 7.219], [6.405, 7.933, 7.225], [4.804, 6.794, 7.226], [3.199, 3.4, 7.228], [4.791, 1.117, 8.796], [1.586, 5.666, 8.816], [6.395, 4.541, 8.811], [1.622, 1.12, 8.823], [3.205, 9.032, 8.82], [4.793, 5.665, 8.84], [3.189, 4.541, 8.836], [0.004, 0.002, 8.838], [4.772, 2.306, 10.351], [-0.005, 3.344, 10.356], [1.601, 2.257, 10.416], [1.584, 6.791, 10.424], [6.386, 7.91, 10.44], [3.184, 7.899, 10.443], [4.828, 6.769, 10.464], [3.211, 3.455, 10.476], [4.654, 1.126, 11.85], [3.065, 0.027, 11.992], [6.267, 9.032, 12.014], [1.766, 5.666, 12.021], [1.46, 1.157, 12.057], [3.371, 4.639, 12.12], [4.928, 5.817, 12.22], [0.144, 4.191, 12.424], [5.581, 7.506, 13.768], [3.467, 1.424, 13.82], [1.056, 2.496, 13.815], [3.381, 8.152, 13.805], [3.13, 3.662, 13.871], [5.705, 0.78, 13.907], [1.273, 6.721, 13.925], [0.114, 3.76, 15.49], [2.158, 5.185, 15.578], [2.289, 0.789, 15.645], [4.508, 6.7, 15.646], [4.385, 2.211, 15.738], [0.132, 8.215, 15.749], [4.34, 4.456, 15.758], [2.338, 7.543, 15.767], [0.128, 1.438, 15.851], [1.182, 2.22, 17.674], [3.351, 8.243, 17.641], [5.436, 5.201, 17.617], [3.347, 3.73, 17.663], [5.484, 0.709, 17.686], [1.248, 6.758, 17.636], [3.329, 1.45, 17.69], [5.492, 7.486, 17.676], [1.191, 4.489, 17.592], [4.373, 2.196, 19.614], [0.118, 8.242, 19.587], [2.253, 5.213, 19.55], [0.159, 3.738, 19.559], [2.282, 0.724, 19.615], [4.431, 6.748, 19.58], [0.125, 1.46, 19.598], [2.278, 7.503, 19.566], [4.413, 4.474, 19.595], [1.157, 2.186, 21.558], [3.323, 8.264, 21.494], [5.486, 5.222, 21.52], [3.381, 3.738, 21.529], [5.474, 0.713, 21.518], [1.218, 6.752, 21.478], [3.319, 1.469, 21.581], [5.472, 7.495, 21.499], [1.219, 4.47, 21.477]]}, "structure_relaxed_in_r2scan": {"lattice_angstrom": [[6.409, 0.0, 0.0], [0.0, 9.064, 0.0], [-1.094, 1.504, 37.59]], "species": ["Ni", "Ni", "Ni", "Si", "Si", "Si", "Si", "Si", "Si", "Si", "Si", "Si", "Si", "Ni", "Ni", "Ni", "Si", "P", "B", "P", "P", "B", "B", "P", "P", "B", "P", "P", "B", "B", "B", "P", "B", "P", "B", "B", "P", "P", "B", "P", "B", "P", "B", "P", "B", "P", "B", "P", "B", "P", "B", "P", "B", "P", "B", "P", "B", "P", "B", "P", "B", "P", "B", "P", "B", "P", "B", "P", "B", "P", "B", "P", "B", "P", "B", "P", "B", "P", "B", "P", "B", "P", "B", "P", "B", "P", "B", "P", "B", "P", "B", "P", "B", "P", "B", "P", "B", "P", "B", "P", "B", "P", "B", "P", "B", "P", "B", "P", "B", "P", "B", "P", "P", "P", "B", "P", "B", "P", "B", "B", "B", "P", "B", "B", "P", "P", "B", "P", "P", "B", "B", "P", "P", "B", "P", "Si", "Ni", "Ni", "Ni", "Si", "Si", "Si", "Si", "Si", "Si", "Si", "Si", "Si", "Si", "Ni", "Ni", "Ni", "Si", "Si", "Si", "Si", "Si", "Si", "Ni", "Ni", "Ni", "Si", "Si", "Si", "Si", "Si", "Si", "Ni", "Ni", "Ni", "Si", "Si", "Si", "Si", "Si", "Si", "Ni", "Ni", "Ni"], "cartesian_positions_angstrom": [[3.363, 5.988, -14.27], [5.582, 3.015, -14.164], [1.164, 9.006, -14.142], [3.375, 3.706, -14.159], [1.214, 6.758, -14.136], [1.347, 2.199, -14.068], [5.529, 5.337, -14.045], [5.383, 0.672, -13.975], [3.352, 8.302, -13.849], [4.524, 2.254, -12.303], [2.543, 5.342, -12.3], [6.332, 8.208, -12.27], [0.233, 3.641, -12.196], [4.292, 7.032, -12.187], [0.283, 5.969, -12.214], [2.413, 3.006, -12.165], [3.334, 8.72, -10.848], [1.73, 1.293, -10.614], [0.171, 0.121, -10.517], [4.684, 5.698, -10.431], [4.963, 1.134, -10.413], [3.079, 4.528, -10.4], [6.28, 4.565, -10.368], [1.46, 5.684, -10.25], [0.019, 8.0, -8.87], [1.63, 2.243, -8.856], [6.396, 3.367, -8.834], [3.184, 3.388, -8.834], [4.792, 2.263, -8.818], [4.822, 6.802, -8.812], [1.576, 6.846, -8.742], [3.214, 7.886, -8.755], [3.215, 4.54, -7.235], [1.602, 1.136, -7.236], [6.404, 0.013, -7.229], [0.008, 4.504, -7.214], [4.834, 5.661, -7.219], [4.8, 1.138, -7.216], [3.204, 0.011, -7.208], [1.594, 5.658, -7.199], [4.811, 6.793, -5.613], [3.207, 3.404, -5.62], [4.807, 2.266, -5.611], [3.206, 7.93, -5.612], [1.598, 6.795, -5.603], [0.004, 3.391, -5.606], [1.606, 2.263, -5.619], [-0.004, 7.935, -5.618], [0.0, 0.0, -4.006], [4.807, 5.665, -4.006], [0.0, 4.532, -4.006], [4.807, 1.133, -4.006], [3.205, 0.0, -4.006], [1.602, 5.665, -4.006], [3.205, 4.532, -4.006], [1.602, 1.133, -4.006], [1.602, 2.266, -2.403], [0.0, 7.931, -2.403], [1.602, 6.798, -2.403], [0.0, 3.399, -2.403], [4.807, 2.266, -2.403], [3.205, 7.931, -2.403], [4.807, 6.798, -2.403], [3.205, 3.399, -2.403], [3.205, 4.532, -0.801], [1.602, 1.133, -0.801], [3.205, 9.064, -0.801], [1.602, 5.665, -0.801], [6.409, 4.532, -0.801], [4.807, 1.133, -0.801], [6.409, 9.064, -0.801], [4.807, 5.665, -0.801], [4.807, 6.798, 0.801], [3.205, 3.399, 0.801], [4.807, 2.266, 0.801], [3.205, 7.931, 0.801], [1.602, 6.798, 0.801], [0.0, 3.399, 0.801], [1.602, 2.266, 0.801], [0.0, 7.931, 0.801], [0.0, 0.0, 2.403], [4.807, 5.665, 2.403], [0.0, 4.532, 2.403], [4.807, 1.133, 2.403], [3.205, 0.0, 2.403], [1.602, 5.665, 2.403], [3.205, 4.532, 2.403], [1.602, 1.133, 2.403], [1.602, 2.266, 4.006], [0.0, 7.931, 4.006], [1.602, 6.798, 4.006], [0.0, 3.399, 4.006], [4.807, 2.266, 4.006], [3.205, 7.931, 4.006], [4.807, 6.798, 4.006], [3.205, 3.399, 4.006], [3.204, 4.529, 5.617], [1.598, 1.132, 5.609], [3.199, -0.005, 5.61], [1.599, 5.661, 5.61], [-0.003, 4.525, 5.609], [4.8, 1.131, 5.605], [-0.005, -0.002, 5.612], [4.806, 5.664, 5.614], [4.792, 2.258, 7.204], [3.201, 7.919, 7.21], [1.593, 6.795, 7.213], [6.398, 3.391, 7.213], [1.597, 2.258, 7.217], [6.401, 7.933, 7.222], [4.802, 6.791, 7.225], [3.193, 3.398, 7.225], [4.787, 1.119, 8.798], [1.58, 5.664, 8.817], [6.393, 4.536, 8.81], [1.615, 1.124, 8.822], [3.199, 9.032, 8.817], [4.789, 5.66, 8.837], [3.183, 4.539, 8.833], [-0.002, 0.0, 8.839], [4.766, 2.305, 10.344], [-0.006, 3.348, 10.357], [1.603, 2.265, 10.414], [1.569, 6.785, 10.419], [6.373, 7.913, 10.439], [3.173, 7.888, 10.431], [4.818, 6.765, 10.458], [3.209, 3.461, 10.472], [4.647, 1.146, 11.855], [3.057, 0.024, 11.964], [6.268, 9.054, 12.002], [1.739, 5.656, 12.014], [1.462, 1.162, 12.033], [3.358, 4.644, 12.12], [4.918, 5.813, 12.214], [0.111, 4.177, 12.448], [5.591, 7.522, 13.756], [3.468, 1.43, 13.829], [1.066, 2.495, 13.79], [3.418, 8.168, 13.793], [3.103, 3.668, 13.876], [5.721, 0.792, 13.897], [1.293, 6.774, 13.901], [0.129, 3.754, 15.465], [2.163, 5.193, 15.568], [2.297, 0.795, 15.65], [4.527, 6.72, 15.66], [4.392, 2.218, 15.747], [0.144, 8.225, 15.747], [4.351, 4.464, 15.768], [2.352, 7.539, 15.753], [0.129, 1.441, 15.857], [1.18, 2.229, 17.676], [3.363, 8.247, 17.628], [5.442, 5.203, 17.635], [3.367, 3.736, 17.679], [5.49, 0.718, 17.69], [1.253, 6.777, 17.629], [3.331, 1.453, 17.703], [5.502, 7.492, 17.693], [1.206, 4.503, 17.606], [4.384, 2.198, 19.627], [0.131, 8.249, 19.594], [2.271, 5.222, 19.558], [0.169, 3.738, 19.564], [2.281, 0.726, 19.627], [4.438, 6.75, 19.594], [0.129, 1.464, 19.601], [2.289, 7.509, 19.554], [4.424, 4.473, 19.628], [1.156, 2.185, 21.575], [3.328, 8.268, 21.498], [5.501, 5.222, 21.548], [3.389, 3.752, 21.556], [5.491, 0.722, 21.535], [1.228, 6.763, 21.485], [3.324, 1.477, 21.581], [5.48, 7.497, 21.508], [1.235, 4.477, 21.472]]}}, {"contact_face": "(111)", "contact_strains_percent": [-2.8, -4.8], "area_angstrom2": 58.1, "formula": "B49Ni20P52Si39", "electron_barrier_eV": 1.17, "hole_barrier_eV": 0.78, "interface_energy_J_per_m2": 1.52, "rough_electron_barriers_at_the_semiconductors_upper_and_lower_faces_from_the_field_in_its_middle_eV": [1.01, 1.33], "k_mesh": [4, 4, 1], "largest_force_eV_per_angstrom": 0.089, "relaxation_settled": true, "thickest_mixed_layer_angstrom": 0.0, "contact_atoms": 59, "contact_atoms_over_3.6_angstrom_from_the_semiconductors": 37, "structure_from_the_learned_potential": {"lattice_angstrom": [[-6.409, 0.0, 0.0], [-3.205, -9.064, 0.0], [-3.946, -4.222, 33.851]], "species": ["Si", "Si", "Si", "Si", "Si", "Si", "Si", "Si", "Si", "Si", "Ni", "Ni", "Ni", "Ni", "Si", "Ni", "Si", "Si", "Si", "P", "P", "P", "B", "P", "B", "B", "B", "B", "P", "P", "P", "P", "B", "P", "B", "P", "P", "B", "B", "B", "P", "B", "P", "B", "P", "B", "P", "B", "P", "B", "P", "B", "P", "B", "P", "B", "P", "B", "P", "B", "P", "B", "P", "B", "P", "B", "P", "B", "P", "B", "P", "B", "P", "B", "P", "B", "P", "B", "P", "B", "P", "B", "P", "B", "P", "B", "P", "B", "P", "B", "P", "B", "P", "B", "P", "B", "P", "B", "P", "B", "P", "B", "P", "B", "P", "B", "P", "P", "P", "B", "P", "B", "B", "P", "B", "P", "B", "B", "P", "P", "Si", "Si", "Si", "Si", "Si", "Ni", "Ni", "Ni", "Ni", "Ni", "Si", "Si", "Si", "Si", "Si", "Si", "Si", "Si", "Si", "Si", "Ni", "Ni", "Ni", "Ni", "Ni", "Si", "Si", "Si", "Si", "Si", "Si", "Si", "Si", "Si", "Si", "Ni", "Ni", "Ni", "Ni", "Ni"], "cartesian_positions_angstrom": [[-4.074, -4.946, -15.173], [-4.032, -1.274, -15.139], [-7.28, -6.796, -15.109], [-7.277, -3.104, -15.084], [-4.109, -8.607, -14.977], [-1.907, -1.24, -13.68], [-8.537, -8.546, -13.651], [-5.029, -3.042, -13.598], [-1.938, -4.968, -13.543], [-5.069, -6.877, -13.493], [-4.063, -4.919, -12.973], [-3.96, -1.075, -12.901], [-7.279, -6.904, -12.858], [-7.238, -2.978, -12.828], [-6.196, -5.027, -12.193], [-3.197, -6.972, -12.122], [-5.804, -1.563, -11.711], [-3.246, -0.07, -10.966], [-3.304, -4.572, -10.862], [-4.57, -7.932, -10.613], [-1.474, -3.317, -10.598], [-8.135, -7.724, -10.569], [-6.298, -0.089, -10.371], [-4.971, -3.197, -10.28], [-6.392, -4.49, -10.289], [-4.792, -6.859, -8.882], [-1.585, -2.24, -8.88], [-8.018, -6.768, -8.847], [-3.196, -1.131, -8.852], [-3.232, -5.676, -8.831], [-6.388, -5.699, -8.825], [-6.386, -1.106, -8.741], [-4.797, -2.223, -8.674], [-1.59, -3.408, -7.264], [-6.402, -9.046, -7.244], [-8.014, -7.921, -7.238], [-4.806, -7.927, -7.229], [-3.204, -4.526, -7.227], [-6.393, -4.555, -7.215], [-3.213, -9.045, -7.173], [-4.799, -3.406, -7.161], [-8.006, -6.799, -5.617], [-6.408, -1.132, -5.596], [-4.808, -6.792, -5.618], [-3.202, -1.129, -5.627], [-4.803, -2.263, -5.586], [-6.41, -5.664, -5.605], [-1.6, -2.272, -5.632], [-3.198, -5.665, -5.619], [-6.409, -4.532, -4.006], [-8.012, -7.931, -4.006], [-3.205, -4.532, -4.006], [-4.807, -7.931, -4.006], [-3.205, 0.0, -4.006], [-4.807, -3.399, -4.006], [0.0, 0.0, -4.006], [-1.602, -3.399, -4.006], [-4.807, -2.266, -2.403], [-6.409, -5.665, -2.403], [-1.602, -2.266, -2.403], [-3.205, -5.665, -2.403], [-4.807, -6.798, -2.403], [-3.205, -1.133, -2.403], [-8.012, -6.798, -2.403], [-6.409, -1.133, -2.403], [-3.205, 0.0, -0.801], [-4.807, -3.399, -0.801], [0.0, 0.0, -0.801], [-1.602, -3.399, -0.801], [-3.205, -4.532, -0.801], [-4.807, -7.931, -0.801], [-6.409, -4.532, -0.801], [-8.012, -7.931, -0.801], [-4.807, -6.798, 0.801], [-3.205, -1.133, 0.801], [-8.012, -6.798, 0.801], [-6.409, -1.133, 0.801], [-1.602, -2.266, 0.801], [-3.205, -5.665, 0.801], [-4.807, -2.266, 0.801], [-6.409, -5.665, 0.801], [-3.205, -4.532, 2.403], [-4.807, -7.931, 2.403], [-6.409, -4.532, 2.403], [-8.012, -7.931, 2.403], [0.0, 0.0, 2.403], [-1.602, -3.399, 2.403], [-3.205, 0.0, 2.403], [-4.807, -3.399, 2.403], [-1.602, -2.266, 4.006], [-3.205, -5.665, 4.006], [-4.807, -2.266, 4.006], [-6.409, -5.665, 4.006], [-8.012, -6.798, 4.006], [-6.409, -1.133, 4.006], [-4.807, -6.798, 4.006], [-3.205, -1.133, 4.006], [-0.025, -0.028, 5.602], [-1.614, -3.405, 5.571], [-3.209, -0.008, 5.643], [-4.812, -3.4, 5.646], [-6.405, -4.536, 5.606], [-8.023, -7.952, 5.604], [-3.201, -4.516, 5.58], [-4.785, -7.906, 5.661], [-7.978, -6.781, 7.171], [-6.514, -1.212, 7.184], [-6.353, -5.677, 7.2], [-3.063, -5.549, 7.219], [-1.735, -2.361, 7.217], [-3.269, -1.154, 7.274], [-4.877, -2.272, 7.278], [-4.721, -6.706, 7.313], [-1.96, -3.89, 8.541], [-0.064, -0.069, 8.69], [-8.107, -7.968, 8.702], [-6.432, -8.975, 8.769], [-6.571, -4.615, 8.772], [-4.787, -7.916, 8.886], [-5.298, -3.162, 9.096], [-6.242, -1.404, 10.216], [-6.125, -5.464, 10.585], [-2.887, -0.282, 10.701], [-2.626, -3.704, 10.706], [-8.949, -7.33, 10.74], [-4.849, -7.321, 11.16], [-4.786, -3.707, 11.378], [-1.605, -1.89, 11.582], [-4.908, -0.17, 11.716], [-8.076, -5.527, 11.708], [-3.824, -5.546, 12.202], [-6.929, -7.388, 12.255], [-6.924, -3.698, 12.293], [-0.613, -0.037, 12.322], [-3.758, -1.941, 12.362], [-4.857, -7.34, 13.718], [-4.85, -3.72, 13.752], [-1.647, -1.896, 13.853], [-4.866, -0.122, 13.915], [-8.042, -5.528, 13.9], [-6.944, -7.365, 14.665], [-3.797, -5.546, 14.6], [-6.954, -3.7, 14.681], [-3.773, -1.939, 14.724], [-0.596, -0.066, 14.717], [-2.688, -3.75, 15.5], [-5.895, -1.898, 15.547], [-2.693, -0.11, 15.554], [-2.679, -7.333, 15.512], [-5.89, -5.535, 15.49], [-6.969, -7.367, 17.029], [-3.786, -5.547, 16.967], [-6.99, -3.728, 17.009], [-3.77, -1.907, 17.047], [-0.551, -0.104, 17.068], [-2.66, -0.1, 17.885], [-2.688, -7.322, 17.847], [-5.89, -5.552, 17.766], [-2.731, -3.744, 17.808], [-5.892, -1.954, 17.887]]}, "structure_relaxed_in_r2scan": {"lattice_angstrom": [[-6.409, 0.0, 0.0], [-3.205, -9.064, 0.0], [-3.981, -4.215, 33.912]], "species": ["Si", "Si", "Si", "Si", "Si", "Si", "Si", "Si", "Si", "Si", "Ni", "Ni", "Ni", "Ni", "Si", "Ni", "Si", "Si", "Si", "P", "P", "P", "B", "P", "B", "B", "B", "B", "P", "P", "P", "P", "B", "P", "B", "P", "P", "B", "B", "B", "P", "B", "P", "B", "P", "B", "P", "B", "P", "B", "P", "B", "P", "B", "P", "B", "P", "B", "P", "B", "P", "B", "P", "B", "P", "B", "P", "B", "P", "B", "P", "B", "P", "B", "P", "B", "P", "B", "P", "B", "P", "B", "P", "B", "P", "B", "P", "B", "P", "B", "P", "B", "P", "B", "P", "B", "P", "B", "P", "B", "P", "B", "P", "B", "P", "B", "P", "P", "P", "B", "P", "B", "B", "P", "B", "P", "B", "B", "P", "P", "Si", "Si", "Si", "Si", "Si", "Ni", "Ni", "Ni", "Ni", "Ni", "Si", "Si", "Si", "Si", "Si", "Si", "Si", "Si", "Si", "Si", "Ni", "Ni", "Ni", "Ni", "Ni", "Si", "Si", "Si", "Si", "Si", "Si", "Si", "Si", "Si", "Si", "Ni", "Ni", "Ni", "Ni", "Ni"], "cartesian_positions_angstrom": [[-4.066, -4.935, -15.19], [-4.021, -1.277, -15.148], [-7.275, -6.815, -15.147], [-7.271, -3.105, -15.107], [-4.093, -8.616, -15.092], [-1.885, -1.218, -13.732], [-8.566, -8.535, -13.678], [-5.042, -3.017, -13.642], [-1.907, -4.953, -13.593], [-5.057, -6.855, -13.538], [-4.042, -4.883, -12.997], [-3.938, -1.031, -12.907], [-7.262, -6.913, -12.896], [-7.228, -2.973, -12.845], [-6.192, -5.022, -12.217], [-3.189, -6.978, -12.119], [-5.79, -1.556, -11.715], [-3.254, -0.072, -10.951], [-3.3, -4.572, -10.868], [-4.576, -7.938, -10.594], [-1.476, -3.308, -10.587], [-8.164, -7.744, -10.534], [-6.312, -0.106, -10.36], [-4.971, -3.21, -10.285], [-6.395, -4.497, -10.305], [-4.795, -6.861, -8.875], [-1.595, -2.246, -8.872], [-8.027, -6.777, -8.837], [-3.201, -1.125, -8.836], [-3.237, -5.679, -8.824], [-6.394, -5.703, -8.826], [-6.394, -1.115, -8.726], [-4.805, -2.226, -8.673], [-1.598, -3.411, -7.261], [-6.406, -9.048, -7.232], [-8.017, -7.924, -7.23], [-4.809, -7.927, -7.222], [-3.211, -4.53, -7.223], [-6.4, -4.555, -7.219], [-3.216, -9.046, -7.168], [-4.804, -3.41, -7.162], [-8.01, -6.8, -5.615], [-6.411, -1.134, -5.595], [-4.811, -6.791, -5.616], [-3.204, -1.133, -5.622], [-4.807, -2.267, -5.587], [-6.413, -5.662, -5.606], [-1.602, -2.274, -5.63], [-3.201, -5.666, -5.615], [-6.409, -4.532, -4.006], [-8.012, -7.931, -4.006], [-3.205, -4.532, -4.006], [-4.807, -7.931, -4.006], [-3.205, 0.0, -4.006], [-4.807, -3.399, -4.006], [0.0, 0.0, -4.006], [-1.602, -3.399, -4.006], [-4.807, -2.266, -2.403], [-6.409, -5.665, -2.403], [-1.602, -2.266, -2.403], [-3.205, -5.665, -2.403], [-4.807, -6.798, -2.403], [-3.205, -1.133, -2.403], [-8.012, -6.798, -2.403], [-6.409, -1.133, -2.403], [-3.205, 0.0, -0.801], [-4.807, -3.399, -0.801], [0.0, 0.0, -0.801], [-1.602, -3.399, -0.801], [-3.205, -4.532, -0.801], [-4.807, -7.931, -0.801], [-6.409, -4.532, -0.801], [-8.012, -7.931, -0.801], [-4.807, -6.798, 0.801], [-3.205, -1.133, 0.801], [-8.012, -6.798, 0.801], [-6.409, -1.133, 0.801], [-1.602, -2.266, 0.801], [-3.205, -5.665, 0.801], [-4.807, -2.266, 0.801], [-6.409, -5.665, 0.801], [-3.205, -4.532, 2.403], [-4.807, -7.931, 2.403], [-6.409, -4.532, 2.403], [-8.012, -7.931, 2.403], [0.0, 0.0, 2.403], [-1.602, -3.399, 2.403], [-3.205, 0.0, 2.403], [-4.807, -3.399, 2.403], [-1.602, -2.266, 4.006], [-3.205, -5.665, 4.006], [-4.807, -2.266, 4.006], [-6.409, -5.665, 4.006], [-8.012, -6.798, 4.006], [-6.409, -1.133, 4.006], [-4.807, -6.798, 4.006], [-3.205, -1.133, 4.006], [-0.016, -0.028, 5.602], [-1.608, -3.407, 5.567], [-3.199, -0.011, 5.643], [-4.804, -3.4, 5.645], [-6.398, -4.537, 5.605], [-8.011, -7.951, 5.602], [-3.194, -4.518, 5.573], [-4.776, -7.904, 5.661], [-7.963, -6.785, 7.168], [-6.49, -1.212, 7.177], [-6.346, -5.668, 7.205], [-3.044, -5.552, 7.202], [-1.711, -2.364, 7.211], [-3.25, -1.157, 7.263], [-4.852, -2.283, 7.291], [-4.704, -6.691, 7.321], [-1.941, -3.874, 8.542], [-0.054, -0.063, 8.677], [-8.09, -7.965, 8.703], [-6.409, -8.984, 8.753], [-6.559, -4.606, 8.786], [-4.771, -7.92, 8.869], [-5.284, -3.148, 9.115], [-6.27, -1.379, 10.218], [-6.148, -5.474, 10.593], [-2.938, -0.288, 10.692], [-2.633, -3.705, 10.711], [-8.942, -7.31, 10.742], [-4.844, -7.34, 11.157], [-4.794, -3.726, 11.379], [-1.635, -1.884, 11.587], [-4.938, -0.152, 11.732], [-8.078, -5.525, 11.732], [-3.823, -5.554, 12.223], [-6.932, -7.393, 12.256], [-6.935, -3.69, 12.312], [-0.62, -0.059, 12.383], [-3.78, -1.932, 12.382], [-4.88, -7.347, 13.695], [-4.877, -3.709, 13.743], [-1.67, -1.898, 13.858], [-4.903, -0.122, 13.929], [-8.082, -5.523, 13.91], [-6.969, -7.364, 14.678], [-3.845, -5.546, 14.61], [-6.977, -3.694, 14.711], [-3.792, -1.938, 14.749], [-0.629, -0.06, 14.773], [-2.718, -3.751, 15.514], [-5.914, -1.896, 15.575], [-2.72, -0.108, 15.591], [-2.702, -7.323, 15.525], [-5.925, -5.532, 15.528], [-6.985, -7.363, 17.045], [-3.83, -5.542, 16.955], [-7.017, -3.715, 17.031], [-3.795, -1.904, 17.059], [-0.59, -0.085, 17.094], [-2.693, -0.105, 17.927], [-2.714, -7.305, 17.859], [-5.919, -5.545, 17.803], [-2.754, -3.752, 17.828], [-5.918, -1.932, 17.927]]}}], "notes_on_the_results": {"notes": ["in cells 1 and 3 the two interfaces together are rich in the semiconductor's anions, as the search could choose among a face's endings and add atoms; a real contact with fewer to draw on could have another barrier", "the search could add or remove atoms at the chemical potentials given, as if from a reservoir, and the interface energy includes what that gained; had the two crystals been their only source, with pure elements left over, the same cells would give 1.64 J/m², or less if those elements reacted in turn"]}, "run_times": ["structure search with the learned potential PET-MAD, 3 runs (124 to 179 atoms): 862 to 1,125 s each on 16 vCPUs (AMD EPYC).", "r²SCAN relaxation in our DFT code, 3 runs (124 to 179 atoms): 64 to 139 s each on 16 vCPUs (Intel Xeon).", "r²SCAN single point in our DFT code (124 atoms): 466 s on 16 vCPUs (AMD EPYC).", "r²SCAN single point in our DFT code, 2 runs (160 to 179 atoms): 142 to 157 s each on 16 vCPUs (AMD EPYC)."]}